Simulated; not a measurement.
{"formula": "BaNi5Sn2", "space_group": "Immm", "property": "relaxed structure and formation energy", "method": {"name": "r²SCAN", "program": "dft", "known_error": "On alloys and other crystals with few anions or none in our tests, it missed measured formation enthalpies by 0.05 eV per atom and volumes by 1.5% on average. Its competing phases and elements may have used any of our builds. Put on one zero, their energies agreed within 0.13 meV per atom in nine of ten, but about one magnetic run in fifty ended in another state."}, "notes": ["The values with spin–orbit coupling rest on a further run, with no atom moved and the spins started along c. All the others leave it out.", "The hull is built from a list of measured and predicted phases of these elements, in the same method. Most of those were relaxed by a learned potential and then loosely by DFT, which in a few left the potential's cell as it was.", "In our tests the cohesive energies of 22 transition metals missed by 0.4 eV per atom on average, and a compound carries its elements' errors in proportion.", "The states at the Fermi level are averaged over about 0.1 eV.", "A label such as Ni1 counts that element's sites, in the structure's order.", "The formation energy is relative to bcc Ba, ferromagnetic fcc Ni and grey Sn.", "Our list of phases has no other structure of this formula, so none was compared.", "r²SCAN puts grey tin, the reference for Sn, about 0.1 eV per atom too far below white tin, the metal (against the real difference in Mehl et al., arXiv:2010.07168). So a metal's formation energy can be about 0.1 eV too high for each Sn atom, as our fit to measured intermetallics also finds, with a wide scatter. That changes its energy above the hull only where elemental Sn is a competing phase."], "caution": "Some of these results are doubtful; see the notes after them.", "values": {"formation_energy_eV_per_atom": -0.019, "energy_above_hull_meV_per_atom": 260, "cohesive_energy_eV_per_atom": 4.0, "band_gap_eV": 0.0, "states_at_fermi_level_per_eV_per_atom": 0.93, "unenhanced_sommerfeld_coefficient_mJ_per_K2_per_mol_of_atoms": 2.19, "density_g_per_cm3": 7.96, "volume_Å3_per_atom": 17.43, "magnetic_order": "ferromagnetic", "kind_of_order_is_decided_in_this_method": false, "net_moment_μB_per_formula_unit": 0.3, "formation_energy_with_spin_orbit_eV_per_atom": -0.02, "band_gap_with_spin_orbit_eV": 0.0, "dimensions_of_bonding": 3, "is_polar": false, "nearest_neighbours_Å": {"Ni–Ni": 2.33, "Ni–Sn": 2.49, "Ba–Ni": 3.18}, "neighbours": {"Ba": "10 Ni (8 at 3.18 and 2 at 3.29 Å) and 4 Sn at 3.42 Å", "Ni1": "2 Sn at 2.49 Å, 8 Ni at 2.64 Å and 2 Ba at 3.29 Å", "Ni2": "4 Ni (1 at 2.33, 1 at 2.48 and 2 at 2.64 Å), 3 Sn (1 at 2.62 and 2 at 2.64 Å) and 2 Ba at 3.18 Å", "Sn": "7 Ni (1 at 2.49, 2 at 2.62 and 4 at 2.64 Å) and 2 Ba at 3.42 Å"}, "shortest_distances_of_other_pairs_Å": {"Sn–Sn": 3.87}, "lowest_mixture_of_other_formulas": [{"formula": "Ni", "share_of_atoms": 0.438}, {"formula": "Ni3Sn2", "space_group": "Pnma", "share_of_atoms": 0.312, "formation_energy_eV_per_atom": -0.215, "structure_is_from": "the Materials Project"}, {"formula": "BaSn", "space_group": "Cmcm", "share_of_atoms": 0.25, "formation_energy_eV_per_atom": -0.846, "structure_is_from": "the Materials Project"}], "energy_above_that_mixture_meV_per_atom": 260}, "structure": {"cell": {"a": 4.028, "b": 6.584, "c": 10.518}, "sites": [["Ba", "2a", 0, 0, 0], ["Ni", "2d", 0.5, 0, 0.5], ["Ni", "8l", 0, 0.1772, 0.3823], ["Sn", "4j", 0.5, 0, 0.2629]], "relaxed_in": "r²SCAN", "before_relaxation": {"source": "a guess, made by putting other elements into a known structure and scaling its cell", "space_group": "Immm", "cell": {"a": 3.949, "b": 7.027, "c": 10.026}, "sites": [["Ba", "2a", 0, 0, 0], ["Ni", "2d", 0.5, 0, 0.5], ["Ni", "8l", 0, 0.1943, 0.342], ["Sn", "4j", 0.5, 0, 0.2631]]}}, "notes_on_the_results": {"notes": ["DFT reaches this structure both by itself and after a learned potential has taken the relaxation's first steps. No distortion of lower symmetry was looked for, except any that an order of spins or orbitals brings, so the crystal may be unstable against one.", "The crystal's relaxation moved far from the starting structure.", "The magnetic order is undecided, since the lowest states are too close to rank with confidence. DFT often gives a metal weak moments that the real one lacks, so this one's may not be real.", "Its states at the Fermi level have no value with spin–orbit coupling, since the ground state and the further runs with it and without it don't all have the same net moment, which may or may not be the coupling's doing."]}, "run_times": {"relaxation_and_ground_state": ["The learned potential PET-OMat, first guess at the structure, which DFT may not use (8 atoms): 9 s on 4 vCPUs (AMD EPYC).", "r²SCAN single point, 8 runs (8 atoms): from 10 s (288 k-points, light settings) to 31 s (288 k-points, spin-polarised, light settings) on 4 vCPUs (AMD EPYC), summing to 2.8 min.", "r²SCAN single point, 3 runs (spin-polarised): from 9 s (8 atoms, 288 k-points, light settings) to 15 s (8 atoms, 640 k-points) on 16 vCPUs, summing to 35 s.", "r²SCAN relaxation, 3 runs (8 atoms, 5 steps): from 10 s (300 k-points) to 36 s (640 k-points, spin-polarised) on 16 vCPUs (AMD EPYC), summing to 60 s.", "r²SCAN relaxation, 2 runs (8 atoms): 9 s (128 k-points, 2 steps) and 18 s (135 k-points, 7 steps) on 4 vCPUs (AMD EPYC).", "r²SCAN single point with band energies (8 atoms, 640 k-points, bands at 249 k-points, spin-polarised): 28 s on 16 vCPUs (Intel Xeon).", "r²SCAN single point with density of states (8 atoms, 135 k-points, 1,080-point k-mesh for the density of states, spin-polarised): 21 s on 16 vCPUs (AMD EPYC).", "r²SCAN+SOC single point with density of states (8 atoms, 135 k-points, 1,080-point k-mesh for the density of states): 49 s on 16 vCPUs (AMD EPYC).", "Together these used 65 vCPU-minutes."]}}